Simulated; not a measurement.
{"formula": "Ca2Co3Rh2B4", "space_group": "Fmmm", "property": "orbital make-up of the electronic states", "method": {"name": "r²SCAN, with Löwdin's projections of the states", "program": "our DFT code", "known_error": "In our tests on 61 crystals, our DFT code and VASP agreed within 0.05 eV on a centre and 1 point on a share nine times in ten, but another choice of orbitals often changes a share by 10 to 60% of itself, and typically moves a centre by 0.1 eV, or by 0.3 for an early metal's d and 0.7 for a metal's p."}, "notes": ["Our DFT code projects the states on free atoms' orbitals, made orthogonal by Löwdin's method, and our own script averages over energy, so counts and shares are approximate.", "A shell's centre is the mean energy of the middle 80% of its filled states, over all its element's atoms, and its marks are the means around their 10% and 90% points. Its count includes its share of the bonds, so a formally empty shell has one too.", "Energies are from the Fermi level, and states are counted down to −12 eV, or −17 for B 2p. A shell may have gaps between its marks, so its centre is a mean and needn't be a level. Weight in a distant band can pull a mark far out, and the centre too.", "Densities of states are of both spins, and are converged to about 5%, except beside narrow peaks and in dips. Those at the Fermi level are averaged over about 0.1 eV, so beside a steep edge they take in its tail.", "The rest of the states lies in shells that aren't named, such as most elements' outer s, or in no orbital, as between the atoms. Most metals' empty p shells aren't projected on, so their neighbours' counts and shares take in part of that weight.", "The empty d shell of Ca is projected on for the shares, and not for the counts.", "The d shell of Ca is wide enough to take in part of the neighbours' states, so its weight at the Fermi level can be too high.", "The remaining notes are on the crystal's structure and ground state.", "r²SCAN puts the magnetic metals Cr, Fe and Co too low in energy beside many of their compounds, so one that has been made can seem unstable, most of all where that element is among its competing phases."], "values": {"filled_shells": {"Co 3d": {"electrons_per_atom": 7.9, "centre_eV": -1.85, "lower_mark_eV": -4.0, "upper_mark_eV": -0.6}, "Rh 4d": {"electrons_per_atom": 8.3, "centre_eV": -2.89, "lower_mark_eV": -5.9, "upper_mark_eV": -0.7}, "B 2p": {"electrons_per_atom": 2.6, "centre_eV": -3.38, "lower_mark_eV": -5.8, "upper_mark_eV": -0.9}}, "states_at_the_fermi_level_per_eV_per_atom": 0.4, "mean_states_per_eV_per_atom_in_ranges_from_the_fermi_level": {"−1.5 to 0 eV": 1.14, "−0.3 to 0 eV": 0.53, "0 to 0.3 eV": 0.21, "0 to 1.5 eV": 0.3}, "shares_at_the_fermi_level_percent": {"Co 3d": 42, "B 2p": 23, "Rh 4d": 19, "Ca 3d": 6, "the rest": 9}, "states_at_the_fermi_level_per_eV_per_atom_of_its_element": {"Ca 3d": 0.13, "Co 3d": 0.61, "Rh 4d": 0.42, "B 2p": 0.25}}, "structure": {"cell": {"a": 5.252, "b": 9.326, "c": 10.774}, "sites": [["Ca", "8i", 0, 0, 0.3567], ["Co", "4a", 0, 0, 0], ["Co", "8f", 0.25, 0.25, 0.25], ["Rh", "8e", 0.25, 0.25, 0], ["B", "16m", 0, 0.1539, 0.1367]], "relaxed_in": "r²SCAN", "starting_structure": "a calculated one from the Open Quantum Materials Database"}, "ground_state": {"method": "r²SCAN", "program": "our DFT code", "energy_above_hull_meV_per_atom": 51, "magnetic_order": "none"}, "notes_on_the_results": {"notes": ["Within 1.5 eV of the Fermi level the density of states, per eV and atom and averaged over about 0.1 eV, is highest (1.84) at −0.80 eV. It stays above half of that from −1.63 to −0.58 eV, which reaches beyond those 1.5 eV. Within 1.5 eV of the Fermi level it is lowest (0.13) at +0.45 eV."]}, "run_times": {"this_property": ["Our DFT code, r²SCAN single point with density of states, 2 runs (11 atoms, 9×9×9 k-mesh, 16×16×16 k-mesh for the density of states): 30 to 45 s each on 16 vCPUs (AMD EPYC).", "Of these, the runs added for the analysis of the shells (methods run: r²SCAN) used 8.0 vCPU-minutes.", "Of these, the runs added for the analysis of the Fermi level (methods run: r²SCAN) used 12 vCPU-minutes.", "A calculation may also rest on runs that weren't added for it."]}}